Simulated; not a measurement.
{"material": "amorphous SiO₂/largely crystalline HfO₂ with an oxide layer of 50% Lu and 50% Sc", "family": "dipole layers between amorphous silica and largely crystalline hafnia", "design": {"dopant": "Sc", "codopant": "Lu", "share": 50}, "added_cations_1e14_per_cm2": {"Lu": 3.63, "Sc": 3.63}, "method": "Learned potentials made this structure. NEP89 quenched the two films, and PET-MAD relaxed them, and then, with every mass set to 25 u, melted the middle of the stack at 5000 K, held it at 3200 K for 4.5 ps, cooled it to 1400 K in 9 ps and then to 100 K, and relaxed it. r²SCAN at 500 eV (PAW, Γ point, dipole correction) then relaxed it for up to 12 steps, towards 0.12 eV/Å. Atoms tagged 0 stayed where the potentials put them, and those tagged 2 moved as one body. The undoped stacks' and crystalline oxides' values were calculated beforehand in the DFT code, with the same PAW files. A threshold shift is the vacuum step of a blank, which is the same stack with a layer of HfO₂, less this stack's.", "check_against_measurements": "This method missed its check: for six elements, differences between mean shifts were 0.32 V off, where 0.25 was allowed and predicting no change gives 0.44. That supports a large change's direction, and not its size. The other quantities are unchecked. No measured shift was compared for Lu. Measured with Sc alone, in other stacks: −0.05 V for a whole film of its oxide, with fixed charge taken out (Adachi et al., ECS Transactions 11(4), 157, 2007).", "limits": "There is no silicon channel, gate metal or fixed charge, and the layer was put at the interface by hand. The potentials have no explicit long-range electrostatics. PET-MAD's energies favour large dipoles more than r²SCAN's do, so it probably exaggerates differences between layers. The slab's free faces can set its gap. The melt's height is fixed by an assumed volume for each oxide, which the added thickness mostly repeats.", "note": "This is one small glass. Its step scatters from glass to glass by 0.6 to 1.2 V, depending on the layer, so only the mean of many is a prediction. A state's shares are as the DFT code divides it among the atoms, and another division would give other shares.", "zero_of_the_shifts": "The blank only adds HfO₂ to HfO₂, which should shift nothing, yet its vacuum step lies 0.26 ± 0.05 V from that of the stack with no layer, for an unknown cause. So the zero of these shifts is unsure by about that much, and those from the blank were mostly more negative than the measured ones. This layer's mean shift is negative from the blank and positive from the stack with no layer, so the calculation doesn't show which way it moves a threshold.", "threshold_shift_of_all_cells_V": {"mean": -0.151, "standard_error": 0.079, "cells": 128, "mean_from_the_stack_with_no_layer": 0.113}, "r2SCAN": {"vacuum_step_hafnia_less_silica_eV": -1.079, "slab_gap_eV": 3.908, "highest_filled_state_shares": {"O": 0.86, "Si": 0.03, "Hf": 0.0, "Lu": 0.1, "Sc": 0.0}, "lowest_empty_state_shares": {"O": 0.36, "Si": 0.01, "Hf": 0.37, "Lu": 0.0, "Sc": 0.25}, "threshold_shift_V": -0.779, "largest_force_left_eV_per_angstrom": 0.075, "dopants": {"Lu": {"effective_coordination_number": 4.9, "oxygen_bond_angstrom": 2.162, "share_of_its_oxygens_on_Si": 0.47, "share_of_its_oxygens_on_Hf": 0.47}, "Sc": {"effective_coordination_number": 4.62, "oxygen_bond_angstrom": 2.041, "share_of_its_oxygens_on_Si": 0.19, "share_of_its_oxygens_on_Hf": 0.81}}, "Si_O_Si_bridges": 42, "oxygens_on_one_Si": 12, "O_O_bonds": 0}, "structure_from_the_learned_potentials": {"cell_angstrom": [10.5, 10.5, 29.0], "elements": "O O Si O Si O O O O O Si Si O O O O O O O Si O O Si O O O O O Si O O O O Si O Si O Si O O Si O O O Si O O O Si O Si Si Si Si Si O O O O O O O O O Si Si Si Si O Si O Si Hf O O O Hf Hf O O O O O O Hf Hf O O O O O O O O O O O O O O O Hf Hf O O Hf Hf O O Hf Hf O O O Hf O O Hf Hf Hf O Hf O O O O O Hf O O Hf Hf O Hf O O O O Hf Hf O O Hf Hf O O Lu Sc Sc O Lu O O Sc Sc O O O O O O Lu O Lu", "tags": "00010011011110000011101100110101000001010110010010111111110011111000000011221221212122212111122122222211211112222122112211212112221121111212111211111111111111111111", "positions_angstrom": [[3.497, 2.172, 6.299], [4.709, 10.22, 8.626], [0.591, 2.062, 8.661], [7.468, 2.591, 9.347], [2.102, 1.363, 6.309], [1.678, 7.81, 5.201], [0.807, 1.879, 10.245], [4.372, 6.073, 10.548], [9.574, 1.588, 8.317], [8.652, 0.584, 10.581], [6.855, 4.012, 9.784], [9.25, 5.328, 11.446], [5.582, 3.851, 10.762], [1.025, 2.388, 5.643], [9.637, 4.157, 6.392], [4.038, 8.484, 5.853], [7.383, 0.137, 8.268], [5.687, 0.768, 6.459], [1.378, 8.839, 14.233], [4.332, 4.682, 11.424], [10.19, 6.151, 10.353], [10.448, 8.305, 8.934], [4.584, 1.021, 9.585], [7.958, 4.824, 10.626], [1.365, 6.654, 7.581], [8.922, 6.267, 8.012], [8.158, 7.784, 10.172], [2.314, 7.726, 9.898], [2.509, 8.99, 5.959], [8.771, 9.208, 12.359], [2.26, 10.498, 5.434], [3.203, 1.006, 10.334], [4.19, 7.248, 8.23], [8.236, 1.189, 9.136], [9.948, 6.637, 5.666], [6.011, 10.142, 7.6], [7.526, 5.428, 5.972], [3.946, 7.391, 9.806], [5.747, 3.474, 6.374], [1.45, 10.08, 11.718], [4.978, 2.168, 6.913], [8.757, 6.563, 12.436], [10.035, 4.192, 12.175], [4.911, 2.234, 8.556], [9.001, 5.64, 6.52], [6.487, 7.884, 12.324], [5.216, 6.1, 6.334], [1.629, 1.094, 7.857], [1.86, 1.076, 11.206], [0.963, 3.523, 8.02], [5.023, 8.548, 12.226], [9.384, 7.12, 9.307], [5.702, 0.936, 12.319], [6.339, 5.477, 16.301], [8.022, 7.87, 11.815], [2.909, 4.027, 11.235], [4.614, 8.595, 10.653], [5.056, 2.107, 13.164], [6.573, 4.87, 8.426], [2.074, 9.091, 7.512], [7.261, 0.894, 12.832], [5.739, 0.975, 10.713], [9.749, 1.093, 13.075], [3.828, 7.826, 13.048], [8.663, 0.336, 12.174], [6.244, 4.941, 6.819], [4.938, 7.596, 6.861], [1.471, 7.997, 8.507], [6.199, 8.6, 7.134], [1.042, 6.544, 5.982], [1.518, 5.007, 5.699], [0.704, 3.779, 6.418], [1.309, 6.641, 18.702], [5.925, 7.558, 18.856], [6.336, 6.452, 21.984], [9.836, 3.928, 21.794], [2.903, 3.99, 19.682], [8.086, 5.336, 22.276], [8.082, 9.215, 23.73], [10.29, 0.615, 15.643], [6.336, 3.927, 21.792], [9.934, 2.793, 17.007], [2.836, 6.451, 21.986], [1.121, 8.731, 18.129], [4.585, 5.337, 22.276], [1.084, 0.089, 22.262], [8.089, 6.776, 23.796], [8.277, 8.456, 18.444], [9.835, 1.208, 21.976], [10.146, 7.264, 19.611], [4.482, 2.852, 18.836], [1.052, 10.224, 20.265], [4.512, 5.05, 20.221], [4.583, 9.216, 23.734], [4.586, 6.776, 23.799], [7.432, 2.74, 18.9], [6.333, 9.179, 21.78], [4.584, 3.962, 23.745], [9.836, 6.454, 21.974], [4.583, 1.52, 23.791], [9.836, 9.182, 21.778], [6.336, 7.926, 23.366], [4.332, 7.125, 17.77], [4.66, 10.279, 19.997], [2.836, 9.177, 21.78], [8.647, 6.51, 18.362], [8.211, 1.437, 17.73], [1.298, 5.148, 20.077], [6.528, 0.216, 17.992], [1.084, 5.336, 22.275], [9.836, 7.924, 23.361], [1.086, 3.963, 23.747], [1.085, 1.52, 23.793], [2.259, 0.588, 15.826], [2.836, 7.925, 23.367], [2.835, 1.203, 21.974], [7.851, 5.818, 16.602], [6.513, 9.328, 19.492], [9.836, 2.67, 23.374], [6.335, 2.669, 23.372], [3.059, 7.49, 19.369], [0.994, 1.319, 17.238], [8.084, 3.962, 23.748], [10.463, 5.869, 17.39], [2.834, 3.927, 21.791], [2.918, 4.45, 15.37], [9.908, 0.472, 18.29], [4.584, 0.087, 22.26], [1.081, 6.775, 23.796], [6.335, 1.204, 21.978], [9.865, 9.33, 19.58], [4.015, 3.753, 16.862], [8.085, 1.52, 23.794], [2.767, 9.482, 19.565], [2.89, 7.083, 16.176], [5.605, 5.037, 17.756], [3.034, 5.322, 18.065], [1.084, 9.215, 23.733], [3.588, 6.141, 14.361], [8.085, 0.09, 22.261], [8.149, 10.332, 20.179], [3.957, 9.18, 17.586], [6.27, 4.12, 19.623], [2.835, 2.669, 23.37], [2.012, 1.864, 12.607], [7.798, 5.417, 19.824], [1.71, 8.013, 12.388], [5.944, 2.291, 14.872], [9.441, 2.163, 14.894], [7.646, 1.837, 15.816], [1.176, 0.404, 13.935], [2.043, 3.121, 17.616], [5.35, 6.668, 15.826], [4.511, 0.785, 17.958], [0.821, 4.276, 16.389], [2.551, 0.714, 18.483], [1.871, 6.083, 13.348], [4.585, 5.101, 12.985], [4.638, 1.931, 16.298], [5.83, 4.175, 15.468], [5.019, 10.047, 12.803], [1.495, 3.973, 12.794], [0.503, 3.373, 14.693], [2.115, 8.995, 16.235]]}, "structure_after_r2SCAN": {"cell_angstrom": [10.5, 10.5, 29.0], "elements": "O O Si O Si O O O O O Si Si O O O O O O O Si O O Si O O O O O Si O O O O Si O Si O Si O O Si O O O Si O O O Si O Si Si Si Si Si O O O O O O O O O Si Si Si Si O Si O Si Hf O O O Hf Hf O O O O O O Hf Hf O O O O O O O O O O O O O O O Hf Hf O O Hf Hf O O Hf Hf O O O Hf O O Hf Hf Hf O Hf O O O O O Hf O O Hf Hf O Hf O O O O Hf Hf O O Hf Hf O O Lu Sc Sc O Lu O O Sc Sc O O O O O O Lu O Lu", "tags": "00010011011110000011101100110101000001010110010010111111110011111000000011221221212122212111122122222211211112222122112211212112221121111212111211111111111111111111", "positions_angstrom": [[3.497, 2.172, 6.299], [4.709, 10.22, 8.626], [0.591, 2.062, 8.661], [7.483, 2.594, 9.344], [2.102, 1.363, 6.309], [1.678, 7.81, 5.201], [0.81, 1.843, 10.244], [4.32, 6.017, 10.537], [9.574, 1.588, 8.317], [8.629, 0.57, 10.581], [6.87, 4.013, 9.775], [9.261, 5.322, 11.429], [5.608, 3.824, 10.749], [1.025, 2.388, 5.643], [9.637, 4.157, 6.392], [4.038, 8.484, 5.853], [7.383, 0.137, 8.268], [5.687, 0.768, 6.459], [1.334, 8.692, 14.175], [4.35, 4.624, 11.415], [10.208, 6.162, 10.352], [10.448, 8.305, 8.934], [4.575, 1.016, 9.577], [7.963, 4.852, 10.606], [1.365, 6.654, 7.581], [8.922, 6.267, 8.012], [8.154, 7.768, 10.171], [2.313, 7.698, 9.885], [2.509, 8.99, 5.959], [8.676, 9.199, 12.369], [2.26, 10.498, 5.434], [3.195, 0.945, 10.327], [4.19, 7.248, 8.23], [8.236, 1.189, 9.136], [9.948, 6.637, 5.666], [6.011, 10.142, 7.6], [7.526, 5.428, 5.972], [3.941, 7.349, 9.802], [5.747, 3.474, 6.374], [1.418, 9.973, 11.657], [4.978, 2.168, 6.913], [8.789, 6.555, 12.43], [10.031, 4.16, 12.126], [4.911, 2.234, 8.556], [9.001, 5.64, 6.52], [6.464, 7.767, 12.314], [5.216, 6.1, 6.334], [1.629, 1.094, 7.857], [1.841, 0.978, 11.184], [0.963, 3.523, 8.02], [5.014, 8.469, 12.223], [9.385, 7.121, 9.304], [5.663, 0.895, 12.295], [6.348, 5.276, 16.238], [7.997, 7.833, 11.813], [2.945, 3.929, 11.242], [4.621, 8.544, 10.648], [4.978, 2.042, 13.134], [6.573, 4.87, 8.426], [2.074, 9.091, 7.512], [7.224, 0.918, 12.838], [5.735, 0.95, 10.698], [9.729, 1.038, 13.059], [3.818, 7.75, 13.045], [8.614, 0.32, 12.17], [6.244, 4.941, 6.819], [4.938, 7.596, 6.861], [1.471, 7.997, 8.507], [6.199, 8.6, 7.134], [1.042, 6.544, 5.982], [1.518, 5.007, 5.699], [0.704, 3.779, 6.418], [1.321, 6.419, 18.66], [5.93, 7.353, 18.788], [6.358, 6.203, 21.917], [9.858, 3.68, 21.728], [2.926, 3.75, 19.616], [8.108, 5.088, 22.21], [8.104, 8.967, 23.663], [10.269, 0.462, 15.611], [6.358, 3.679, 21.726], [9.959, 2.616, 16.976], [2.858, 6.203, 21.919], [1.112, 8.52, 18.074], [4.607, 5.089, 22.209], [1.106, -0.16, 22.195], [8.111, 6.528, 23.73], [8.29, 8.236, 18.388], [9.857, 0.96, 21.909], [10.16, 7.037, 19.56], [4.504, 2.64, 18.751], [1.069, 9.994, 20.201], [4.52, 4.821, 20.151], [4.605, 8.968, 23.667], [4.608, 6.527, 23.733], [7.439, 2.525, 18.844], [6.355, 8.931, 21.714], [4.606, 3.714, 23.679], [9.858, 6.206, 21.908], [4.606, 1.272, 23.724], [9.858, 8.934, 21.712], [6.358, 7.678, 23.3], [4.338, 6.908, 17.728], [4.682, 10.062, 19.939], [2.858, 8.929, 21.713], [8.673, 6.298, 18.303], [8.212, 1.21, 17.691], [1.326, 4.915, 20.015], [6.534, -0.002, 17.932], [1.106, 5.088, 22.208], [9.858, 7.676, 23.295], [1.108, 3.714, 23.68], [1.107, 1.272, 23.726], [2.255, 0.391, 15.789], [2.858, 7.677, 23.3], [2.857, 0.955, 21.908], [7.86, 5.611, 16.548], [6.531, 9.114, 19.431], [9.858, 2.422, 23.308], [6.357, 2.421, 23.306], [3.061, 7.286, 19.304], [0.995, 1.127, 17.211], [8.106, 3.714, 23.682], [10.484, 5.665, 17.339], [2.856, 3.679, 21.724], [2.94, 4.286, 15.298], [9.922, 0.27, 18.251], [4.606, -0.161, 22.194], [1.103, 6.527, 23.73], [6.357, 0.955, 21.912], [9.887, 9.106, 19.514], [4.025, 3.552, 16.78], [8.107, 1.272, 23.728], [2.791, 9.282, 19.503], [2.872, 6.886, 16.143], [5.61, 4.836, 17.687], [3.051, 5.103, 18.006], [1.106, 8.967, 23.666], [3.597, 6.004, 14.333], [8.107, -0.158, 22.194], [8.168, 10.111, 20.11], [3.942, 8.982, 17.528], [6.285, 3.911, 19.554], [2.857, 2.421, 23.304], [1.994, 1.736, 12.6], [7.811, 5.203, 19.746], [1.682, 7.866, 12.339], [5.971, 2.091, 14.816], [9.421, 2.042, 14.9], [7.649, 1.674, 15.808], [1.14, 0.266, 13.912], [2.074, 2.914, 17.527], [5.349, 6.469, 15.775], [4.523, 0.58, 17.872], [0.843, 4.094, 16.341], [2.565, 0.532, 18.452], [1.896, 5.947, 13.296], [4.654, 5.045, 12.958], [4.649, 1.732, 16.222], [5.866, 3.975, 15.399], [5.059, 9.972, 12.791], [1.478, 3.848, 12.76], [0.465, 3.265, 14.637], [2.089, 8.792, 16.184]]}, "run_times": ["melt and quench of 2 cells with the learned potential PET-MAD, 64 runs (164 atoms): 2,068 to 5,318 s each on 4 vCPUs (AMD EPYC, Intel Xeon).", "r²SCAN relaxation, 128 runs (164 atoms): 130 to 958 s each on 16 vCPUs (AMD EPYC, Intel Xeon).", "HSE06 single point, 4 runs (164 atoms): 495 to 709 s each on 16 vCPUs (AMD EPYC)."]}